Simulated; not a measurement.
{"formula": "LiMgBi", "space_group": "F-43m", "property": "electronic permittivity and Born charges", "method": {"name": "HSE06 perturbation theory, with the ions held, on the structure from r²SCAN+rVV10", "program": "dft", "known_error": "In our tests of HSE06 on 19 crystals without moments, the electronic permittivity was typically 2% from the measured one, and at worst 35% too low."}, "notes": ["The indices and the reflectance, at normal incidence, hold well below the gap and above the vibrations, and the polarisability is by Clausius and Mossotti's relation.", "The structure's stability wasn't tested in HSE06.", "The remaining notes are on the crystal's structure and ground state.", "The ground state's two gaps alone don't show whether spin–orbit coupling has inverted the bands.", "Without spin–orbit coupling, the gap in r²SCAN+rVV10 of a compound of Pb, Bi or Po can be far wider than the real one, as it is in PbTe and Bi₂Te₃.", "With spin–orbit coupling a gap in r²SCAN+rVV10 is usually too narrow, unless the bands are inverted, so it needn't be nearer the real one than the gap without."], "caution": "Some of these results are doubtful; see the notes after them.", "structure": {"cell": {"a": 6.751}, "sites": [["Li", "4a", 0, 0, 0], ["Mg", "4b", 0.5, 0.5, 0.5], ["Bi", "4c", 0.25, 0.25, 0.25]], "relaxed_in": "r²SCAN+rVV10", "starting_structure": "a calculated one from the Materials Project"}, "values": {"electronic_permittivity": 10.1, "refractive_index": 3.17, "principal_refractive_indices": [3.173, 3.173, 3.173], "birefringence": 0.0, "reflectance_below_the_gap": 0.271, "electronic_polarisability_Å3_per_formula_unit": 13.8, "electronic_permittivity_tensor": [[10.1, 0, 0], [0, 10.1, 0], [0, 0, 10.1]], "born_charges_e": [{"site": "Li", "mean": 1.03}, {"site": "Mg", "mean": 1.86}, {"site": "Bi", "mean": -2.9}]}, "ground_state": {"method": "r²SCAN+rVV10", "program": "dft", "energy_above_hull_meV_per_atom": 0, "magnetic_order": "none"}, "notes_on_the_results": {"notes": ["Where the gap without exact exchange is narrow or closed, as it is here, HSE06's electronic permittivity can be far off.", "Spin–orbit coupling more than halves the gap in r²SCAN+rVV10, so these values, which leave it out, may be far off."]}, "run_times": {"this_property": ["HSE06 single point (3 atoms, 5×5×5 k-mesh): 8 s on 16 vCPUs (Intel Xeon).", "HSE06 DFPT permittivity and Born charges with their ground state (3 atoms, 5×5×5 k-mesh, 8×8×8 non-uniform k-mesh for the field's response in a reduced basis, 3×3×3 k-mesh for the exact exchange in that response): 76 s on 16 vCPUs (AMD EPYC).", "Together these used 22 vCPU-minutes."]}}